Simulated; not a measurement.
{"formula": "Cu2MgSiSe2S2", "space_group": "Fmm2", "property": "point defect", "of": {"defect": "N on S's site"}, "method": {"name": "HSE06 supercell at one k-point, with the atoms held where r²SCAN left them after a search in PBEsol, and corrected for its size", "program": "VASP 6.6.1, with our DFT code for the band gap and the permittivities, and pydefect 0.10.1 for the correction"}, "notes": ["Charges from +1 to −1 were calculated, in a supercell of 48 atoms whose images lie 10.2 Å apart. There, at one mean-value k-point, away from Γ, VASP relaxed eight defect structures with PBEsol, and then, with r²SCAN, the best at each charge that the defect held. A relaxation stops, often at its first step in the second functional, once it is predicted to gain under 4 meV more in the first or 8 meV in the second, and that gain is counted. One that runs out of steps may have up to 50 meV left. The size correction (after Kumagai and Oba) uses a static permittivity of 8.5 to 8.9 by axis.", "Only the nearest neighbours are listed, so longer bonds may be left out.", "The remaining notes are on the crystal's structure and ground state.", "r²SCAN puts Cu's and Ag's filled d levels too high, so such a compound's gap is typically 0.6 to 1.1 eV too narrow, and can close."], "caution": "Some of these results are doubtful; see the notes after them.", "structure": {"cell": {"a": 7.811, "b": 7.832, "c": 10.548}, "sites": [["Cu", "8b", 0.25, 0.25, 0], ["Mg", "4a", 0, 0, 0.2234], ["Si", "4a", 0, 0, 0.7328], ["Se", "8c", 0, 0.2318, 0.864], ["S", "8d", 0.2214, 0, 0.6101]], "relaxed_in": "r²SCAN", "starting_structure": "a calculated one from the Open Quantum Materials Database"}, "values": {"host_band_gap_eV": 2.41, "stable_charges": [0, -1], "transition_levels": [{"charges": "0/-1", "above_valence_band_eV": null, "below_conduction_band_eV": null}]}, "ground_state": {"method": "r²SCAN", "program": "our DFT code", "energy_above_hull_meV_per_atom": 25, "magnetic_order": "none"}, "notes_on_the_results": {"notes": ["VASP then ran HSE06 on two of the defect's structures and on the perfect cell, with the atoms held. Those are the states that were stable in r²SCAN or might become so, and the hybrid hasn't tested any other charge. The valence-band top is the perfect cell's highest level, moved by r²SCAN's step from its k-point to the true top, and the gap of 2.4 eV is HSE06's by our DFT code.", "A carrier is widely spread in the hybrid. In so small a cell its exchange with itself and the size correction then make its level too deep, so that isn't settled. In our tests such acceptors came out 0.15 to 0.35 eV deeper than measured.", "As the Fermi level rises through the gap, the defect's charge goes from 0 to −1. (0/−1) isn't settled, and came out 0.26 eV above the valence-band top and 2.15 eV below the conduction-band bottom. No positive state was found to be stable in the gap.", "Counting from the valence-band top, the study from r²SCAN's energies, in the same gap, has (0/−1) shallow, about 0.14 eV from the valence-band top by a hydrogen-like model.", "At a charge of −1, it has 1 Si at 1.69 Å, 2 Cu at 1.98 Å and 1 Mg at 2.05 Å, where S had 1 Si at 2.16 Å, 2 Cu at 2.29 Å and 1 Mg at 2.48 Å. At a charge of 0, with one unpaired electron, it has 1 Si at 1.69 Å, 2 Cu at 1.98 Å and 1 Mg at 2.05 Å, where S had 1 Si at 2.16 Å, 2 Cu at 2.29 Å and 1 Mg at 2.48 Å.", "At a charge of 0 a carrier has a wide orbital, which in so small a cell gains up to 0.14 eV too much by exchange with itself, so it may be bound that much less.", "HSE06 often makes so wide a gap too narrow, by a few tenths of an eV or, in the widest, by over 2 eV, so levels may lie further from one edge or both than is given, and one just inside the true gap may be missed."], "on_the_method": {"known_error": "Only two deep acceptors' levels were checked, which were 0.06 and 0.13 eV deeper than measured."}}, "run_times": {"this_property": ["Our DFT code, r²SCAN single point (8 atoms, 4×4×4 k-mesh): 8 s on 4 vCPUs (AMD EPYC).", "Our DFT code, HSE06 single point with band energies (8 atoms, 4×4×4 k-mesh, bands at 3 k-points): 46 s on 16 vCPUs (AMD EPYC).", "Our DFT code, r²SCAN single point with band energies (8 atoms, 128 k-points, bands at 4 k-points): 9 s on 4 vCPUs (AMD EPYC).", "Our DFT code, r²SCAN DFPT Γ-point phonons, permittivity and Born charges with their ground state (8 atoms, 96 k-points, further k-points of its own for the field's response): 42 s on 16 vCPUs (AMD EPYC).", "pydefect, finite-size charge corrections, 8 runs: 2 to 3 s each on 4 vCPUs (AMD EPYC), summing to 23 s.", "Its runs, timed or not, include those on the perfect crystal, and the semilocal search for the defect's structures."]}}